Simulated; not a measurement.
{"formula": "Nd3TaO7", "space_group": "Cmcm", "property": "band gap under pressure", "method": {"name": "r²SCAN, from cells of slightly less and more volume with the shape and atoms relaxed, at 0 K", "program": "our DFT code", "known_error": "In our tests of r²SCAN on nine mostly stiff crystals without moments, the gap's dE/d ln V was on average 1.0 eV from the measured one and its dE/dP 7 meV per GPa, though a soft crystal's error per GPa can be many times that; none of those tests used our PAW files with 4f in the core."}, "notes": ["With 4f held in the core, the band edges are those of the other electrons, and the real crystal may have a 4f level between them.", "The slopes leave out spin–orbit coupling, which can change them.", "The remaining notes are on the crystal's structure and ground state.", "A measured crystal that otherwise matches it is reported with a distortion to a lower symmetry, which the calculated one lacks.", "Nd is calculated as trivalent, with its 4f electrons held in the core, so their moment and levels are left out. Its PAW file is pslibrary's, regenerated with an added f projector that was set by agreement with VASP.", "The gap in r²SCAN is usually too narrow, but the 4f levels that are left out, above all Pr's and Tb's, can really lie inside a wide gap, and make the real one narrower still.", "With spin–orbit coupling a gap in r²SCAN is usually too narrow, so it needn't be nearer the real one than the gap without.", "The ground state's values with spin–orbit coupling are our DFT code's without it, plus the changes that VASP finds in r²SCAN, since our DFT code can't add it with our PAW files that hold 4f electrons in the core."], "caution": "Some of these results are doubtful; see the notes after them.", "structure": {"cell": {"a": 7.648, "b": 10.871, "c": 7.702}, "sites": [["Nd", "4a", 0, 0, 0], ["Nd", "8g", 0.2326, 0.2683, 0.25], ["Ta", "4b", 0, 0.5, 0], ["O", "4c", 0, 0.1346, 0.25], ["O", "4c", 0, 0.4433, 0.25], ["O", "4c", 0, 0.8704, 0.25], ["O", "16h", 0.1906, 0.3781, 0.5294]], "relaxed_in": "r²SCAN", "starting_structure": "a calculated one from the Materials Project"}, "values": {"gap_slope_with_pressure_meV_per_GPa": 0.0, "gap_slope_with_log_volume_eV": 0.0, "least_direct_gap_slope_with_log_volume_eV": 0.13, "hydrostatic_bulk_modulus_GPa": 161}, "ground_state": {"method": "r²SCAN", "program": "our DFT code", "energy_above_hull_meV_per_atom": 7, "band_gap_eV": 4.05, "band_gap_with_spin_orbit_eV": 3.9, "magnetic_order_without_4f_moments": "none"}, "notes_on_the_results": {"notes": ["With 2% less and more volume (steps of 0.02 in ln V), and the shape and atoms relaxed, the pressure changes by +3.36 and −3.07 GPa, which is a bulk modulus of 161 GPa. Each 1% of volume changes a by 0.43%, b by 0.31% and c by 0.26%.", "The r²SCAN gap changes by −1 meV when squeezed and by −2 meV when stretched, so dE/d ln V is 0.00 eV and dE/dP is 0.0 meV per GPa. The two sides differ, so that slope is rough.", "The least direct gap changes by −4 meV when squeezed and by +1 meV when stretched, so its dE/d ln V is 0.13 eV and its dE/dP is −0.8 meV per GPa. The two sides differ, so that slope is rough.", "A slope of under 1 eV in the volume is within the method's error, so even its sign is unsure.", "The remaining notes are on the crystal's structure and ground state.", "The crystal lies 7 meV per atom above another structure of this formula, in space group Pnma.", "The ground state's band edges weren't searched for again with spin–orbit coupling, so its gap with that may be too wide."]}, "run_times": {"this_property": ["Our DFT code, r²SCAN relaxation in a fixed cell, 6 runs (22 atoms, 128 k-points): from 16 s (2 steps) to 23 s (5 steps) on 16 vCPUs (AMD EPYC), summing to 2.0 min.", "Our DFT code, r²SCAN single point with band energies, 3 runs (22 atoms, 36 k-points, bands at 36 k-points): 7 to 10 s each on 16 vCPUs (AMD EPYC), summing to 26 s.", "Together these used 39 vCPU-minutes."]}}